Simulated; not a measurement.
{"formula": "Ca3EuZr4O12", "space_group": "Pm", "property": "refractive index and optical absorption", "method": {"name": "r²SCAN by independent particles, moved to HSE06's gap, without excitons, local fields, phonons or spin–orbit coupling", "program": "dft", "known_error": "We have no test on magnets, and in our tests on 54 other crystals with direct gaps over 1.2 eV, it missed the refractive index measured below the gap by 3% on average."}, "notes": ["The onsets share the error of HSE06's gap. In our tests on three rock-salt chalcogenides of divalent europium, HSE06's gap was 1 to 1.5 eV narrower than the measured one, and we have no test on its other compounds.", "The remaining notes are on the crystal's structure and ground state.", "r²SCAN can make the volume of a compound of divalent Eu 5% too small.", "r²SCAN puts europium's filled 4f states too high, so the real gap may be much wider than r²SCAN's.", "r²SCAN can choose the wrong magnetic order, or give one to a crystal that really has none."], "caution": "Some of these results are doubtful; see the notes after them.", "structure": {"cell": {"a": 5.62, "b": 8.052, "c": 5.791, "beta": 90.11}, "sites": [["Ca", "1a", 0, 0, 0], ["Ca", "1a", 0.4773, 0, 0.5069], ["Ca", "1b", 0.5039, 0.5, 0.6057], ["Eu", "1b", 0.9745, 0.5, 0.1028], ["Zr", "2c", 0.4874, 0.2474, 0.0544], ["Zr", "2c", 0.9884, 0.2483, 0.5528], ["O", "1a", 0.5964, 0, 0.0991], ["O", "1a", 0.8821, 0, 0.5916], ["O", "1b", 0.0949, 0.5, 0.529], ["O", "1b", 0.3976, 0.5, 0.0123], ["O", "2c", 0.1843, 0.1944, 0.2523], ["O", "2c", 0.2864, 0.1909, 0.7568], ["O", "2c", 0.685, 0.3058, 0.3537], ["O", "2c", 0.7836, 0.2985, 0.847]], "relaxed_in": "r²SCAN", "starting_structure": "a guess, made by putting other elements into another crystal's structure, and relaxing or resizing it with learned potentials"}, "values": {"refractive_index_at_long_wavelengths": 2.08, "electronic_permittivity": 4.33, "refractive_index_at_589_nm": 2.41, "refractive_index_at_589_nm_by_polarisation": {"nearly perpendicular to the bc plane": 2.37, "along b": 2.4, "at 9° from c": 2.47}, "birefringence_at_long_wavelengths": 0.021, "birefringence_at_589_nm": 0.095, "abbe_number": null, "onset_of_direct_absorption_at_1_per_μm_eV": 2.04, "onset_above_band_gap_eV": 0.16, "onset_of_direct_absorption_at_10_per_μm_eV": 6.24, "direct_absorption_at_589_nm_per_μm": 3.9, "efficiency_of_an_ideal_solar_cell_0.5_μm_thick_by_direct_absorption_percent": 20.3}, "ground_state": {"method": "r²SCAN", "program": "dft", "energy_above_hull_meV_per_atom": 3, "magnetic_order": "ferromagnetic", "kind_of_order_is_decided_in_this_method": false}, "notes_on_the_results": {"notes": ["Every transition is moved up by 1.33 eV, which makes the least direct gap 1.97 eV, as in HSE06. The band gap in HSE06 is 1.89 eV, and without a phonon or the flip of a spin nothing is absorbed between the two.", "The transition across r²SCAN's least direct gap, at Γ, is forbidden or nearly so: its Kane energy 2|p|²/m is under 0.01 eV. No transition at that point up to 3.0 eV higher has a mean Kane energy of 1 eV.", "The polarisations' onsets lie close together: their spread, from where one reaches 1 per μm to where all do, is 0.02 eV.", "Up to 9 eV, the mean ε₂, smoothed by 0.1 eV, has peaks of 1.4 at 2.4 eV, 0.26 at 5.0 eV and 6.4 at 8.1 eV.", "Light of 589 nm lies above the direct gap, so the index there is the real part of a complex one, which we haven't tested and which can change fast with the wavelength. The mean index doesn't rise from 656 nm to 486, where it is 2.24 and 2.09, so it has no Abbe number.", "Sunlight (AM1.5G) offers 17.3 mA/cm² above the band gap of 1.89 eV, of which a film 500 nm thick on a mirror, with no reflection at its front, absorbs 13.9 by direct transitions. With only the radiative loss of a perfect absorber with that gap, a film's efficiency would be 20.3%. That is as uncertain as the absorption near the edge.", "The shift exceeds the gap that it corrects, so the strength of the absorption near the edge is uncertain. Where that absorption is strong, the index is uncertain too, even at long wavelengths. In a magnet one shift for all transitions is crude, and those within an ion's own shell, which colour many such crystals, are missing. r²SCAN misplaces the f levels of Eu, so the transitions from or to them are unreliable.", "The remaining notes are on the crystal's structure and ground state.", "The magnetic order is undecided, since the lowest states are too close to rank with confidence."]}, "run_times": {"this_property": ["HSE06 single point with band energies (20 atoms, 36 k-points, bands at 7 k-points, spin-polarised): 2.4 min on 16 vCPUs (Intel Xeon).", "r²SCAN single point with independent-particle optics (20 atoms, 160 k-points, 80-point k-mesh for the optics, 192 bands, k·p interpolation between the k-points, spin-polarised): 2.8 min on 16 vCPUs (AMD EPYC).", "r²SCAN single point with independent-particle optics (20 atoms, 160 k-points, 1 k-point for the optics, 73 empty bands, spin-polarised): 2.4 min on 16 vCPUs (Intel Xeon).", "Together these used 2.0 vCPU-hours."]}}